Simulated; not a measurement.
{"what": "The least recoil energy that knocks H off a surface, as in sputtering and in the ion step of plasma atomic layer etching", "surface": "Si(100)-(2×1), with one H on each dimer atom, then modified (added HF: 2 in the cell, or 1.7 per nm²)", "kick": "It's given to the H atom, along the outward normal.", "series": "Other records change the material, its ending, the modifier, its coverage, the kicked atoms or the angle.", "method": "Born–Oppenheimer molecular dynamics in plane-wave PAW DFT, with r²SCAN in VASP, a cutoff of 400 eV and no dipole correction. It has a shifted 2×2 mesh, Gaussian smearing of 0.08 eV, whose free energy it follows, and the PAW files F, H and Si.", "search": "The kicked atoms are given one common velocity, and the rest start still, at 0 K. Velocity Verlet moves them on VASP's forces, with no thermostat and a time step that keeps each move under about 0.1 Å. As bonds stretch, the electrons are solved again from spin-polarised starts, and a lower state is taken. A trial near the threshold then goes back to about where that state became the lower. The energy that it still gains is added to the outward motion of the kicked atoms and their ligands. A trial ends once the leading atom has turned back, or has come clear, with whatever it carries, by 2.5 Å more than the covalent radii's sum and at least 4 Å, or by 0.8 Å less once it's over the whole slab and pulled by under 0.2 eV/Å. One that does neither in 1.6 ps or 700 steps, or that nears the slab's next image, counts as not leaving. One that is clear counts as leaving if it has energy to spare. That is its kinetic energy along the normal, less the binding that remains and the numerical drift of the total energy, of which a hot molecule, or one with atoms that weren't kicked, is charged only its rise's share. The binding comes from the slab and the fragment calculated apart, each neutral and as it stands. Kicks are tried until one that takes it off and one that doesn't lie within 6%. That assumes that a stronger kick never does less, which can fail where the atom runs into others or can take them with it. Where that seemed likely, a weaker kick was tried too.", "limits": "This is one site and one direction, and counts only the first flight. What leaves is taken to be neutral, and the electrons stay in their lowest state that was found. Their total spin is free to change, which a real flight may be too quick for, and would then cost more. There are no vibrations, which would spread the threshold, and no spin–orbit coupling, which would lower it for a heavy open-shell atom. It isn't the ion energy at which sputtering begins, since an ion passes on only part of its energy, and that has to be turned outwards.", "check_against_measurements": "Three thresholds in r²SCAN were checked against electron-beam damage. A threshold's largest part is the energy to free an atom, which was checked by 24 elements' cohesive energies, without zero-point or spin–orbit terms. In r²SCAN those are a mean of 0.36 eV (6%) off, and the differences between elements 0.51 eV (25%), of which 94% have the right sign. The three thresholds meet the marks that were set beforehand, but those differences miss theirs, of 20%, so a comparison between elemental solids is rough. Its bonds to other elements weren't checked.", "slab": "F₂H₂₆Si₅₆, over 118 Å². The slab was cut from the bulk crystal, with 7 atomic layers and an H-capped back. The lowest 2 layers and their H are held. Of the surface before its modification: This is the flat monohydride, whereas a wafer that was last cleaned in HF is rougher and richer in H. The modified layer is the lowest, in r²SCAN+rVV10 in our DFT code, of those that learned potentials proposed after 4,621 trial structures. A plasma leaves a layer that is less ordered, and often thicker. Its lattice is r²SCAN+rVV10's, from our DFT code. Its free atoms were relaxed in r²SCAN in VASP, to a largest force of 0.04 eV/Å.", "threshold_in_r²SCAN": {"eV": 3.6, "between_eV": [3.506, 3.699], "found": "as the middle of those two kicks, to within 2.7%", "the_H_leaves_just_above_it_as": "H", "ratio_to_the_frozen_removal_energy": 1.03}, "the_kicked_atoms": {"about": "In r²SCAN, before the kick. Bonds are judged by distance, up to 1.25 times the covalent radii's sum, but none is counted between a compound's cations, and only one for an H on a non-metal. Bader's charges scatter by about 0.1 e between like atoms, and divide a bond between the host's own atoms unreliably.", "kicked_mass_Da": 1.0, "depth_of_the_H_under_the_highest_atom_Å": 0.0, "bonds_to_the_rest_Å": {"H–Si": [1.49]}, "Bader_charges_e": {"the_kicked_H": -0.59, "mean_of_the_atoms_that_hold_it": {"Si": 0.65}}, "the_slab's_gap_on_these_k_points_eV": 1.77}, "frozen_removal_energy": {"about": "The energy to take the kicked atoms far away with every atom frozen, theirs and the slab's, as single points on the r²SCAN structure. The slab and the free atoms are each neutral, and each the lowest that a few starting spins led to. The other methods start from r²SCAN's electronic states, and only rVV10 has long-range dispersion. Nothing relaxes, so it's more than a desorption energy.", "eV": {"r²SCAN": 3.51, "r²SCAN+rVV10": 3.52, "PBEsol": 3.5, "RPBE": 3.34, "HSE06": 3.48}, "the_methods": "agree that it costs energy", "spread_eV": 0.18, "spread_%_of_r²SCAN's": 5.2, "moments_in_r²SCAN_μB": {"free H": 1, "the slab that is left": 1.0}}, "trials_in_r²SCAN": [{"kick_eV": 3.506, "outcome": "the H turned back", "after_fs": 39, "steps_calculated": 38, "highest_rise_Å": 2.16, "gained_by_changes_of_spin_state_eV": 0.01, "drift_of_the_total_energy_%_of_the_kick": -0.3}, {"kick_eV": 3.699, "outcome": "H leaves", "after_fs": 19, "steps_calculated": 27, "highest_rise_Å": 2.3, "kinetic_energy_along_the_normal_eV": 0.18, "binding_that_remains_eV": 0.09, "spare_eV": 0.09, "gained_by_changes_of_spin_state_eV": 0.01, "drift_of_the_total_energy_%_of_the_kick": -0.1}, {"kick_eV": 5.208, "outcome": "H leaves", "after_fs": 10, "steps_calculated": 26, "highest_rise_Å": 2.31, "kinetic_energy_along_the_normal_eV": 1.73, "binding_that_remains_eV": 0.08, "spare_eV": 1.65, "gained_by_changes_of_spin_state_eV": 0.01, "drift_of_the_total_energy_%_of_the_kick": 0.0}], "the_slowest_flight_that_left": {"about": "In r²SCAN, after the kick of 3.699 eV. The rise, the kinetic energy and the pull are along the normal, for the centre of mass of the kicked atoms with any ligands that hung on them, less any that have broken away. Their moment is that within the PAW spheres, which hold only part of it.", "columns": ["fs", "rise_Å", "kinetic_energy_eV", "the_cell's_potential_energy_eV", "pull_back_eV_per_Å", "moment_μB"], "rows": [[2.14, 0.53, 2.57, 1.13, 2.96, 0.0], [4.97, 1.05, 1.15, 2.51, 2.39, 0.0], [9.26, 1.56, 0.5, 3.13, 0.77, 0.32], [15.42, 2.06, 0.24, 3.38, 0.32, 0.36]], "hardest_pull_eV_per_Å": 2.96, "at_a_rise_of_Å": 0.53, "as_H_comes_clear": {"angle_from_the_normal_deg": 25, "kinetic_energy_of_its_sideways_motion_eV": 0.04, "kinetic_energy_of_the_slab_eV": 0.03, "largest_move_of_an_atom_of_the_slab_Å": 0.07}}, "least_energy_of_a_particle_that_could_give_the_kick": {"about": "By the kinematics of one elastic head-on collision, from the r²SCAN threshold. They hold only for one direct hit from behind the atom, as by an electron that has crossed a thin foil, and aren't thresholds for a plasma's ions.", "an_ion_eV": {"He": 5.6, "Ne": 19.9, "Ar": 37.5, "Kr": 76.7, "Xe": 119.0}, "an_electron_keV": 1.65}, "tests_of_the_method": {"The frozen removal energy in r²SCAN on a Γ-centred 3×3 mesh": {"eV": 3.51, "difference_eV": 0.0, "difference_%": 0.0}}, "structure": {"about": "In Å, with atoms counted from 0.", "cell": [[10.872, 0.0, 0.0], [0.0, 10.872, 0.0], [0.0, 0.0, 24.4]], "symbols": ["Si", "Si", "Si", "Si", "Si", "Si", "Si", "Si", "Si", "Si", "Si", "Si", "Si", "Si", "Si", "Si", "H", "H", "H", "H", "H", "H", "H", "H", "H", "H", "H", "H", "H", "H", "H", "H", "Si", "Si", "Si", "Si", "Si", "Si", "Si", "Si", "Si", "Si", "Si", "Si", "Si", "Si", "Si", "Si", "Si", "Si", "Si", "Si", "Si", "Si", "Si", "Si", "Si", "Si", "Si", "Si", "Si", "Si", "Si", "Si", "Si", "Si", "Si", "Si", "Si", "Si", "Si", "Si", "H", "H", "H", "F", "H", "H", "H", "H", "H", "H", "H", "F"], "positions": [[5.436, 5.436, 2.928], [8.154, 8.154, 2.928], [5.436, 0.0, 2.928], [8.154, 2.718, 2.928], [0.0, 5.436, 2.928], [2.718, 8.154, 2.928], [0.0, 0.0, 2.928], [2.718, 2.718, 2.928], [9.513, 6.795, 4.287], [1.359, 9.513, 4.287], [9.513, 1.359, 4.287], [1.359, 4.077, 4.287], [4.077, 6.795, 4.287], [6.795, 9.513, 4.287], [4.077, 1.359, 4.287], [6.795, 4.077, 4.287], [4.63, 4.63, 2.006], [6.242, 6.242, 2.006], [7.348, 7.348, 2.006], [8.959, 8.959, 2.006], [4.632, 10.068, 2.0], [6.239, 0.804, 2.0], [7.35, 1.914, 2.0], [8.957, 3.522, 2.0], [0.804, 6.239, 2.0], [10.068, 4.632, 2.0], [3.522, 8.957, 2.0], [1.914, 7.35, 2.0], [0.806, 0.806, 2.006], [10.066, 10.066, 2.006], [1.912, 1.912, 2.006], [3.524, 3.524, 2.006], [8.171, 5.432, 5.646], [0.002, 8.136, 5.646], [8.136, 0.005, 5.644], [10.857, 2.721, 5.641], [2.713, 5.451, 5.637], [5.432, 8.172, 5.646], [2.721, 10.856, 5.641], [5.451, 2.716, 5.64], [1.362, 6.79, 7.034], [4.074, 9.515, 7.037], [1.332, 1.331, 6.962], [4.1, 4.105, 6.957], [6.826, 6.825, 6.969], [9.481, 9.486, 6.968], [6.794, 1.363, 7.034], [9.515, 4.074, 7.037], [0.033, 5.402, 8.412], [2.719, 8.147, 8.41], [-0.047, -0.047, 8.303], [2.717, 2.719, 8.23], [5.474, 5.487, 8.297], [8.148, 8.162, 8.385], [5.414, 0.028, 8.409], [8.163, 2.71, 8.416], [4.11, 6.753, 9.73], [6.779, 9.526, 9.748], [4.001, 1.435, 9.703], [6.726, 4.09, 9.706], [9.547, 6.812, 9.726], [1.332, 9.554, 9.715], [9.563, 1.321, 9.735], [1.436, 3.99, 9.718], [3.218, 4.929, 10.935], [5.253, 8.314, 11.059], [2.219, 0.504, 10.921], [4.914, 3.218, 10.938], [8.244, 5.329, 10.982], [11.008, 8.063, 11.071], [8.045, 10.998, 11.067], [0.517, 2.202, 10.944], [4.22, 9.298, 11.49], [8.702, 10.299, 12.2], [0.206, 2.536, 12.358], [7.543, 6.057, 12.229], [7.098, 11.992, 11.648], [10.296, 8.732, 12.188], [2.853, 5.278, 12.336], [5.28, 2.852, 12.335], [5.853, 7.747, 12.287], [2.588, 0.152, 12.321], [11.989, 7.113, 11.665], [9.246, 4.279, 11.686]], "held_atoms": [0, 1, 2, 3, 4, 5, 6, 7, 8, 9, 10, 11, 12, 13, 14, 15, 16, 17, 18, 19, 20, 21, 22, 23, 24, 25, 26, 27, 28, 29, 30, 31], "kicked_atoms": [74], "direction_of_the_kick": [0, 0, 1], "moves_of_over_0.2_Å_by_the_end_of_the_trial_at_3.699_eV": {"H 74": [0.31, -0.33, 2.3]}}, "run_times": ["r²SCAN relaxation in VASP (84 atoms): 225 s on 32 vCPUs (Intel Xeon).", "single point in VASP (r²SCAN), 6 runs (83 to 84 atoms): 58 to 326 s each on 32 vCPUs (AMD EPYC, Intel Xeon).", "single points of a free atom or molecule in VASP, in several spin states (r²SCAN) (1 atoms): 19 s on 16 vCPUs (Intel Xeon).", "a leg of a r²SCAN trajectory in VASP, 3 runs (84 atoms): 1,349 to 2,052 s each on 32 vCPUs (AMD EPYC, Intel Xeon).", "single points in VASP (r²SCAN, r²SCAN+rVV10, PBEsol, RPBE), 2 runs (83 to 84 atoms): 108 to 242 s each on 32 vCPUs (AMD EPYC, Intel Xeon).", "single points of a free atom or molecule in VASP, in several spin states (r²SCAN, r²SCAN+rVV10, PBEsol, RPBE) (1 atoms): 44 s on 16 vCPUs (Intel Xeon).", "r²SCAN single point in VASP, with Bader's charges by critic2 (84 atoms): 102 s on 32 vCPUs (AMD EPYC).", "single points in VASP (r²SCAN, HSE06), 2 runs (83 to 84 atoms): 555 to 914 s each on 32 vCPUs (AMD EPYC).", "single points of a free atom or molecule in VASP, in several spin states (r²SCAN, HSE06) (1 atoms): 64 s on 16 vCPUs (AMD EPYC)."]}